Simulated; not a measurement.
{"material": "amorphous C₇₈B₉Si₈N₅ at 3.133 g/cm³", "nominal_atomic_percent": {"B": 9.0, "C": 78.0, "N": 5.0, "Si": 8.0}, "how_its_cells_were_made": "Learned potentials (NEPs) cooled 6 melts of about 100 atoms (starting temperature 4800 to 5700 K) at 10 to 48 K/ps, at the stated density. Of several coolings of each, the amorphous one of lowest energy was annealed by the learned potential PET-MAD. The amorphous ones were 6 from NEP89. VASP, in r²SCAN+rVV10 without spin, then relaxed each glass's atoms at 0 K. Springs hindered gas molecules from forming while it was hot. The density is an input. So fast a quench leaves far more dangling bonds than a real film has, and the composition may really crystallise or unmix.", "cells": 6, "density": {"method": "It's an input.", "g_per_cm3": 3.13}, "pressure": {"method": "The static pressure at that density, in r²SCAN+rVV10 by our DFT code.", "known_error": "It was within 1.5 GPa of VASP's in 19 films. It depends on the quench, and isn't a prediction of a deposited film's stress.", "caution": "Some of these results are doubtful; see the notes after them.", "gpa": 10.6, "notes_on_the_results": {"caution": ["At this density the quenched network is strongly compressed, so the values below aren't those of a film that is free of stress."]}}, "thermal_conductivity": {"method": "Calculated by the harmonic theory of Allen and Feldman, in r²SCAN+rVV10 without spin, by our plane-wave PAW DFT code. That relaxed each cell's atoms again at its volume, to 0.003 eV/Å, and found its force constants by perturbation theory, at 500 eV and the k-point (¼, ¼, ¼). They were interpolated to 4×4×4 wavevectors, with the long-ranged forces of the Born charges. Those forces are left out in cells 2, 4, 5 and 6, where the filled and empty levels at that k-point, which may be a defect's, lie within 0.5 eV, and the levels there are smeared by 0.05 eV. A mode's diffusivity sums its couplings to the others by the heat flux, and we gave that sum's delta function a Gaussian's standard deviation of 2.7 to 2.8 meV, which is four spacings of the lower half of the modes. The modes have Bose–Einstein statistics, and the structure is frozen at every temperature. Anharmonicity, the long free paths of sound waves, any electrons' heat and a film's interfaces are left out.", "known_error": "It failed its check, and can read far too low. For 17 films of silicon nitride, silicon and carbon at room temperature, it gave a median 0.7 of the measured value, and 0.4 to 1.0 for eight in ten. It told them apart no better than one constant does. Hydrogenated silicon came out at a third of the measured value, and a bulk diamond-like carbon at under a tenth. Three carbon films read 0.8 to 1.5 at room temperature, and 0.4 to 0.9 at 100 K.", "numerical_tests": "In tests on ten networks' cells, more k-points moved the value at 300 K by 1% or less, and the Born charges' forces by up to 3%. Twice the atoms raised silicon's by 11%. VASP's force constants, with our own sum, agreed within about 1% in one cell.", "cautions": ["Some of these results are doubtful; see the notes after them."], "at_300_k_w_per_m_k": 1.83, "its_standard_error_over_the_cells": 0.02, "by_cell_at_300_k_w_per_m_k": {"1": 1.77, "2": 1.92, "3": 1.82, "4": 1.85, "5": 1.78, "6": 1.84}, "thermal_diffusivity_at_300_k_mm2_per_s": 0.839, "by_temperature_w_per_m_k": {"100 K": 0.426, "150 K": 0.804, "200 K": 1.19, "250 K": 1.54, "300 K": 1.83, "400 K": 2.27, "500 K": 2.56, "600 K": 2.75}, "notes_on_the_results": {"cautions": ["In cells 1, 3, 4 and 5, halving or doubling the Gaussian changes the value at 300 K by 12 to 15%.", "In every cell, halving or doubling the Gaussian changes the value at 100 K by 26 to 44%."]}}, "minimum_thermal_conductivity": {"method": "Cahill and Pohl's formula, for comparison, with the speeds of sound from Voigt's averages of VASP's r²SCAN+rVV10 elastic constants. For those a learned potential proposed how the ions follow a strain.", "known_error": "For 17 films, the value at 300 K was a median 0.75 of the measured one, and 0.55 to 1.5 for eight in ten. It told them apart no better than one constant does.", "longitudinal_and_transverse_speeds_km_per_s": [14.1, 8.58], "at_300_k_w_per_m_k": 1.9, "at_high_temperature_w_per_m_k": 4.7}, "thermodynamics": {"method": "Our harmonic sums over the same r²SCAN+rVV10 modes of our DFT code, at constant volume.", "known_error": "They weren't checked against measurements. They leave out anharmonicity, expansion, the glass transition and the configurational entropy.", "heat_capacity_j_per_g_k": {"100 K": 0.0832, "150 K": 0.21, "200 K": 0.368, "250 K": 0.534, "300 K": 0.697, "400 K": 0.977, "500 K": 1.19, "600 K": 1.34}, "vibrational_entropy_at_300_k_j_per_k_and_mole_of_atoms": 5.04, "zero_point_energy_mev_per_atom": 154.0}, "vibrations": {"method": "Our sums over the same harmonic r²SCAN+rVV10 modes and Allen–Feldman diffusivities of our DFT code, with the cells pooled. A participation ratio is 1 where all atoms share a mode's energy equally.", "known_error": "They weren't checked against measurements. In four cells of various glasses, VASP's wavenumbers agreed within about 5 cm⁻¹ (root mean square). So small a cell describes the lowest band poorly, and overstates a localised mode's participation ratio.", "columns": ["per cent of the modes", "their mean diffusivity in mm²/s", "per cent of the conductivity at 300 K", "their mean participation ratio at Γ", "per cent of the infrared intensity at Γ, by the Born charges of cells 1 and 3"], "by_wavenumber_per_cm": {"0 to 100": [0.2, 4.725, 2.5, 0.03, 0.3], "100 to 200": [1.3, 3.024, 12.5, 0.11, 0.6], "200 to 300": [4.1, 1.323, 15.4, 0.25, 2.8], "300 to 400": [6.6, 0.904, 15.2, 0.31, 5.7], "400 to 500": [7.7, 0.84, 14.3, 0.42, 7.3], "500 to 600": [8.6, 0.801, 12.8, 0.49, 6.1], "600 to 700": [9.4, 0.733, 10.4, 0.51, 7.2], "700 to 800": [9.5, 0.642, 7.4, 0.5, 8.2], "800 to 900": [9.4, 0.529, 4.7, 0.45, 14.2], "900 to 1000": [9.1, 0.387, 2.5, 0.39, 11.1], "1000 to 1100": [9.6, 0.266, 1.4, 0.34, 12.0], "1100 to 1200": [9.1, 0.182, 0.7, 0.3, 8.4], "1200 to 1300": [6.9, 0.103, 0.2, 0.2, 6.4], "1300 to 1400": [4.4, 0.061, 0.1, 0.12, 6.4], "1400 to 1500": [2.1, 0.062, 0.0, 0.07, 2.9], "1500 to 1600": [1.1, 0.015, 0.0, 0.05, 0.3], "1600 to 1700": [0.6, 0.004, 0.0, 0.03, 0.4], "1700 to 1800": [0.3, 0.016, 0.0, 0.04, 0.1]}}, "run_times": ["r²SCAN+rVV10 relaxation, perturbation theory with a field and Allen–Feldman sums in our DFT code, 2 runs (100 atoms): 396 to 399 s each on 16 vCPUs (AMD EPYC).", "r²SCAN+rVV10 relaxation, perturbation theory and Allen–Feldman sums in our DFT code, 4 runs (100 atoms): 277 to 390 s each on 16 vCPUs (AMD EPYC)."]}